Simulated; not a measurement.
{"step": "NiCl2* + SiCl3* → NiCl* + SiCl4*", "face": "NiSi(010)", "about": "Part of a network of reactions for the thermal atomic layer deposition of NiSi on itself. The slab was cut from the crystal at rev-vdW-DF2's lattice (a = 5.156, b = 3.364, c = 5.600 Å), and is 6.7 Å thick, with its lowest 40% of atoms held and Ni and Si outermost. In rev-vdW-DF2 its surface energy is 16% above that of the lowest face that was tried, (111), at chemical potentials midway between those of the film's equilibria with its two neighbouring solids. In rev-vdW-DF2's tests of this slab with Cl, CO and an adatom, a finer k-mesh than the energies' moved an energy of adsorption by up to 0.01 eV (0.9%), a wider cell (where the site was the same) by 0.05 eV (3.9%), and more held layers by 0.03 eV (2.3%), where the percentages are of those energies' mean size. Large adsorbates in the wide cell also shift the top atoms sideways, by up to 0.5 Å, which those tests don't cover. ", "method": "Plane-wave PAW DFT in our DFT code. rev-vdW-DF2 made the structures and vibrations, from starts that learned potentials proposed, and r²SCAN+rVV10, optB88-vdW and RPBE are single points on those structures. optB88-vdW is close kin to rev-vdW-DF2, so their agreement shows little, and RPBE has no dispersion, so it binds large fragments too weakly. A star marks what is adsorbed. Each fragment is alone in its cell on a clean face, where a film that grows is crowded and rough. Energies are electronic, with no zero-point energy unless they say so. The slab is Ni40Si40, with its lowest 32 atoms held, in a cell of 1.16 nm² by 25 Å, with a dipole correction. Its k-mesh is 2×2 shifted for structures and 3×3 shifted for energies, which are extrapolated from a Gaussian smearing of 0.2 eV. Each energy had a search for lower electronic states. rev-vdW-DF2's also tested for a magnet, and the other methods have spin only where it found one. Wavenumbers are with the slab held still, so by the reduced mass the stretch of a bond to one of its atoms is too low, by up to about half where that atom is much the lighter. Reactants and products are each at their lowest found, and apart, from runs that aren't among those timed here. For a metal complex that any cycle doses, a whole silane, H2, O2, O3 and N2O, that is only among the forms in which it lands from the gas. Atoms count as bonded within 1.22 times the sum of their covalent radii plus 0.1 Å, and hollows of different stacking aren't told apart.", "search": "The learned potential PET-MAD began 18 scans and 40 guesses with the bonds half made, and refined the lowest, which it also tried at 24 other places. Another learned potential climbed from 32 copies of the lowest tops. DFT tried 1 of the lowest paths, and a lower one may exist. Moves between sites and conformers are taken to be faster than the step. One calculator jumped between all these structures, which is the likely cause of any warning on its trajectory's energy.", "known_errors": ["Against 15 barriers of small molecules on Ru, Rh, Ir and NiAl, derived from measurements (three are those of functionals that match molecular beams, one of them RPBE), the mean absolute error was 0.41 eV (46% of the mean size) in rev-vdW-DF2, 0.50 (55%) in r²SCAN+rVV10, 0.35 (39%) in optB88-vdW and 0.16 (18%) in RPBE. On average rev-vdW-DF2 put the 7 from the gas 0.56 eV (77%) too low, the 5 splittings on the surface 0.29 eV (31%) too low and the 3 recombinations 0.28 eV (22%) too high. In rev-vdW-DF2, 29 differences between them of over 0.2 eV (0.87 on average) were 58% off, and 86% had the right sign. So rev-vdW-DF2 missed our pass mark (0.2 eV and 25%, with differences under 50% off and 85% right in sign). RPBE met it. Trends between faces are barely tested. No measured case had a halogen, a precursor or a large ligand, or was on Mo or a silicide.", "In all 26 whole reactions that were checked against tabulated enthalpies (of metal halides, carbonyls and RuO₄), all four methods put the way from the gaseous precursor to the film too far uphill, by a mean 1.6 to 1.9 eV a molecule (47% to 57% of the mean size). Their spread doesn't show this error, and how it's shared among the steps is unknown.", "A random 162 steps were searched again on PET-MAD alone, about three times as hard and from another seed. In rev-vdW-DF2 its top was over 0.1 eV lower (about 14% of a typical barrier) in 24, and that much higher in 11. Only 10 of the lower ones were converged saddles that lead to the products, and those were at most 0.5 eV lower.", "As a test of the program alone, VASP made r²SCAN+rVV10 single points on the same structures for 1099 steps of smaller fragments without spin. Its barriers differed from our DFT code's by a mean 0.004 eV (0.6% of their mean size), and by at most 0.03."], "outcome": "The top is a saddle that was converged on DFT's forces, with a negative curvature along its mode. DFT relaxations from its two sides gave the structures before and after it. Those could stop at 0.05 eV/Å, so either may be a shelf and no true minimum.", "top_above_the_reactants_eV": {"rev-vdW-DF2": 0.56, "r²SCAN+rVV10": 0.69, "optB88-vdW": 0.46, "RPBE": 0.73, "range": "0.27 eV, 44% of their mean size (0.23 eV without RPBE)"}, "reaction_energy_eV": {"rev-vdW-DF2": 0.74, "r²SCAN+rVV10": 0.83, "optB88-vdW": 0.64, "RPBE": 0.29, "range": "0.54 eV, 86% of their mean size (0.19 eV without RPBE)", "signs": "agree"}, "rates": {"about": "By transition-state theory, at kT/h over the highest in free energy of the top and the two sides, with no tunnelling, diffusion or count of equivalent paths. Where two fragments meet, a constant is per site, and is to be multiplied by both coverages. The adsorbate's atoms vibrate harmonically on a rigid slab, with imaginary modes and those under 50 cm⁻¹ raised to that, which understates the entropy of what is loosely bound.", "°C": [200, 300, 400], "forward": {"rev-vdW-DF2_zero_point_change_to_the_top_eV": -0.01, "rev-vdW-DF2_prefactor_over_the_top_at_300_°C_per_s": "1.8e+12", "log10_rate_constant_per_s": {"rev-vdW-DF2": [5.1, 6.6, 7.7], "r²SCAN+rVV10": [4.1, 5.7, 6.9], "optB88-vdW": [6.1, 7.4, 8.3], "RPBE": [4.5, 5.9, 6.9], "range": [2.0, 1.7, 1.4], "range_without_RPBE": [2.0, 1.7, 1.4]}}, "backward": {"rev-vdW-DF2_zero_point_change_to_the_top_eV": -0.04, "rev-vdW-DF2_prefactor_over_the_top_at_300_°C_per_s": "1.1e+12", "log10_rate_constant_per_s": {"rev-vdW-DF2": [13.0, 13.1, 13.1], "r²SCAN+rVV10": [13.0, 13.1, 13.1], "optB88-vdW": [13.0, 13.1, 13.1], "RPBE": [7.7, 8.5, 9.0], "range": [5.3, 4.6, 4.1], "range_without_RPBE": [0.0, 0.0, 0.0]}}}, "in_rev-vdW-DF2": {"apart": {"NiCl2*": "Ni to 4 Ni and 3 Si; Cl to 1 Si; Cl to 2 Ni", "SiCl3*": "Si to 1 Si; Cl to 1 Ni", "NiCl*": "Ni to 3 Ni and 3 Si; Cl to 1 Ni", "SiCl4*": "no bond to the slab"}, "along_the_path": {"before": {"eV_against_the_top_on_the_structures_mesh": -0.38, "parting_Ni1–Cl3_Å": 2.26, "forming_Cl3–Si5_Å": 4.11, "bonded": "Ni to 1 Ni and 2 Si; Cl to 1 Si; Cl to 1 Ni (×2); Si to 1 Si"}, "top": {"eV_against_the_top_on_the_structures_mesh": 0.0, "parting_Ni1–Cl3_Å": 3.87, "forming_Cl3–Si5_Å": 2.76, "bonded": "Ni to 1 Ni and 2 Si; Cl to 1 Si; Cl to 1 Ni (×2); Si to 1 Si"}, "after": {"eV_against_the_top_on_the_structures_mesh": -0.04, "parting_Ni1–Cl3_Å": 4.47, "forming_Cl3–Si5_Å": 2.4, "bonded": "Ni to 1 Ni and 2 Si; Cl to 1 Si; Cl to 1 Ni (×2); Si to 1 Si"}}, "at_the_top": {"bonds_to_the_slab_Å": {"Ni1–Si(s)": [2.19, 2.26], "Ni1–Ni(s)": [2.44], "Cl2–Si(s)": [2.3], "Cl3–Ni(s)": [2.26], "Si5–Si(s)": [2.38], "Cl7–Ni(s)": [2.35]}, "own_bonds_Å": {"Ni1–Cl2": 2.31, "Cl4–Si5": 2.06, "Si5–Cl6": 2.09, "Si5–Cl7": 2.23}, "bader_charge_e": -1.54, "bader_charges_e": {"Ni1": -0.1, "Cl2": -0.62, "Cl3": -0.55, "Cl4": -0.71, "Si5": 1.82, "Cl6": -0.71, "Cl7": -0.66}, "work_function_eV": {"clean": 5.01, "with_it": 5.35}, "d_band_centre_of_the_bonded_atoms_when_clean_eV": -1.77, "largest_move_of_a_slab_atom_Å": 0.23, "wavenumbers_cm-1": "47i 34 54 62 76 84 98 103 134 142 150 174 181 206 209 240 242 264 312 485 551", "structure_Å": "Ni1 0.00 0.00 1.31; Cl2 -0.05 2.18 2.08; Cl3 2.96 -2.30 2.24; Cl4 5.49 -1.07 3.91; Si5 5.72 -2.34 2.30; Cl6 5.61 -4.35 2.82; Cl7 7.95 -2.16 2.26; Si(s) 1.57 0.57 -0.11; Si(s) -0.37 -1.88 0.11; Ni(s) -1.97 -0.21 -0.12; Si(s) -0.57 3.08 0.03; Ni(s) 2.94 -2.83 0.05; Si(s) 5.13 -1.99 0.03; Ni(s) 8.66 -2.80 0.12"}}, "notes": ["SiCl4* is taken as it lands from the gas, with no full bond from its Si to the slab. A form with one may be much lower, and may be the one in which it lands on another face.", "In rev-vdW-DF2, r²SCAN+rVV10, optB88-vdW the top lies below the reactants or the products, so the barrier is only the rise to the higher of those."], "run_times": ["a search for a fragment's poses with the learned potential PET-MAD (83 atoms): 988 s on 16 vCPUs (Intel Xeon).", "a search for a step's saddles with the learned potential PET-MAD (87 atoms): 1,525 s on 16 vCPUs (AMD EPYC).", "rev-vdW-DF2 search for a saddle and its ends in our DFT code, with the learned potential PET-MAD choosing the steps (87 atoms): 360 s on 16 vCPUs (AMD EPYC).", "rev-vdW-DF2 relaxation of a slab in our DFT code (80 atoms): 40 s on 16 vCPUs (Intel Xeon).", "rev-vdW-DF2 single point on a slab in our DFT code, with a search for lower electronic states, 3 runs (80 to 87 atoms): 38 to 545 s each on 16 vCPUs (AMD EPYC, Intel Xeon).", "r²SCAN+rVV10 single point on a slab in our DFT code, with a search for lower electronic states, 2 runs (80 to 87 atoms): 174 to 477 s each on 16 vCPUs (AMD EPYC, Intel Xeon).", "optB88-vdW single point on a slab in our DFT code, with a search for lower electronic states, 2 runs (80 to 87 atoms): 35 to 54 s each on 16 vCPUs (AMD EPYC).", "RPBE single point on a slab in our DFT code, with a search for lower electronic states, 2 runs (80 to 87 atoms): 28 to 78 s each on 16 vCPUs (AMD EPYC, Intel Xeon).", "searches for saddles and their ends with a learned potential, and not DFT (87 atoms): 22 s on one shared H100.", "rev-vdW-DF2 force constants of an adsorbate by finite differences in our DFT code, 2 runs (87 atoms): 346 to 735 s each on 16 vCPUs (AMD EPYC, Intel Xeon)."]}